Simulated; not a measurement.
{"formula": "Pb9O4Br10", "space_group": "P4/n", "property": "surface energy and band edges", "of": {"face": "(1 1 0)", "termination": "half a plane of PbBr, with Br at 0.54 Å beneath it as cut"}, "method": {"name": "r²SCAN+rVV10 on a slab, with HSE06 for the band edges that are marked so", "program": "dft", "known_error": "In our tests on ten faces, ionisation energies were on average 0.4 eV off in HSE06 and 0.8 in r²SCAN, and up to 1.1 and 1.7 too low (MgO), and seven faces' affinities 0.3 and 0.4 eV off on average, and up to 0.9 and 1.2; the surface energy is untested."}, "notes": ["The cut leaves half of one plane on each side, and a face that ends in a whole plane can have very different values.", "The cut breaks 11.1 Pb–Br (2.89 to 3.48 Å) bonds per nm², for the two new faces together.", "The slab is bare and stoichiometric. A learned potential (PET-OMat) chose its cut and starting positions, from which r²SCAN+rVV10 relaxed it, with its middle held. A reconstruction may have been missed.", "The remaining notes are on the crystal's structure and ground state.", "The gap in r²SCAN+rVV10 is typically 20 to 30% too narrow, by our tests.", "With spin–orbit coupling a gap in r²SCAN+rVV10 is usually too narrow, so it needn't be nearer the real one than the gap without."], "caution": "Some of these results are doubtful; see the notes after them.", "structure": {"origin_choice": 2, "cell": {"a": 12.263, "c": 8.308}, "sites": [["Pb", "2c", 0.25, 0.25, 0.2173], ["Pb", "8g", 0.0081, 0.6778, 0.1881], ["Pb", "8g", 0.1093, 0.6977, 0.6462], ["O", "8g", 0.1403, 0.7063, 0.3739], ["Br", "2a", 0.25, 0.75, 0], ["Br", "2c", 0.25, 0.25, 0.8821], ["Br", "8g", 0.0421, 0.1228, 0.1253], ["Br", "8g", 0.0657, 0.1283, 0.5806]], "relaxed_in": "r²SCAN+rVV10", "starting_structure": "a calculated one from the Materials Project", "slab": {"atoms": 138, "thickness_A": 26.0, "surface_cell": {"a": 8.31, "b": 17.34, "gamma": 90.0}}}, "values": {"surface_energy_J_per_m2": 0.33, "ionisation_energy_eV": 6.71, "electron_affinity_eV": 3.61, "ionisation_energy_hse06_eV": 7.06, "electron_affinity_hse06_eV": 3.44, "gap_at_face_eV": 3.1, "tensile_surface_stress_averaged_over_directions_N_per_m": 0.1, "outer_atoms_move_out_from_slab_middle_A": {"Pb": -0.49, "Br": 0.44}}, "ground_state": {"method": "r²SCAN+rVV10", "program": "dft", "energy_above_hull_meV_per_atom": 0, "magnetic_order": "none"}, "notes_on_the_results": {"notes": ["The values leave out spin–orbit coupling, which takes the crystal's gap from 3.10 to 2.54 eV, and can move both band edges.", "Another cut of this face gives 0.32 J/m², as the mean of its two sides.", "Another cut of this face, which the learned potential puts about as low or lower, wasn't calculated to the end or failed a check.", "The remaining notes are on the crystal's structure and ground state.", "The ground state's band edges weren't searched for again with spin–orbit coupling, so its gap with that may be too wide."]}, "run_times": {"this_property": ["The learned potential PET-OMat, first guess at the structure, which DFT may not use (46 atoms): 12 s on 4 vCPUs (AMD EPYC).", "The learned potential PET-OMat, screening and relaxations of candidate slabs, 4 runs: from 2.9 min (at most 128 atoms, 1 face) to 14 min (at most 200 atoms, 8 faces) on 16 vCPUs (AMD EPYC), summing to 28 min.", "r²SCAN+rVV10 relaxation in a fixed cell, 12 runs (cell with vacuum): from 74 s (92 atoms, 2 k-points, 10 steps) to 6.4 min (138 atoms, 2 k-points, 9 steps) on 16 vCPUs, summing to 32 min.", "r²SCAN+rVV10 single point, 26 runs: from 10 s (46 atoms, 2 k-points, cell with vacuum) to 9.1 min (138 atoms, 28 k-points, cell with vacuum) on 16 vCPUs, summing to 42 min.", "r²SCAN+rVV10 single point with band energies, 7 runs: from 13 s (46 atoms, 8 k-points, bands at 1 k-point) to 6.4 min (92 atoms, 6 k-points, bands at 17 k-points, cell with vacuum) on 16 vCPUs, summing to 26 min.", "HSE06 single point with band energies (46 atoms, 4 k-points, bands at 2 k-points): 49 s on 32 vCPUs (Intel Xeon).", "HSE06 single point, 6 runs (cell with vacuum): from 48 s (46 atoms, 2 k-points) to 7.3 min (92 atoms, 2 k-points) on 16 vCPUs, summing to 16 min.", "Together these used 39 vCPU-hours.", "These runs were for 7 cuts of its faces together."]}}